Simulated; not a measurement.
{"formula": "InCrF6", "space_group": "R-3", "property": "surface energy and band edges", "of": {"face": "(1 1 -2 0)", "termination": "F, with F at 0.13 Å and F at 0.32 Å beneath it as cut"}, "method": {"name": "r²SCAN+U (U = 1 eV on Cr) on a slab, with HSE06 for the band edges that are marked so", "program": "dft", "known_error": "Magnets with a gap are untested, and on ten faces of other crystals ionisation energies were on average 0.8 eV too low in r²SCAN and 0.4 eV off in HSE06, and up to 1.7 and 1.1 too low. No slab in those tests had a U."}, "notes": ["The slab was started in the crystal's magnetic order, and no other was tried at the face.", "The band edges are the crystal's own, and leave out the face's states in the gap.", "The moments are sizes, for each element's outermost atoms, however deep those lie. Each is within a sphere whose radius is about 0.4 of its atom's shortest bond, so a change in that bond at the face changes the value by that alone.", "The cut breaks 4.9 Cr–F (1.91 Å) and 4.9 In–F (2.08 Å) bonds per nm², for the two new faces together.", "With a U, the d or f electrons at a face may have several states, and no other was sought.", "The slab is bare and stoichiometric. A learned potential (PET-OMat) chose its cut and starting positions, from which r²SCAN+U relaxed it, with its middle held. A reconstruction may have been missed.", "The remaining notes are on the crystal's structure and ground state.", "In our tests on five chlorides and bromides, the gap in r²SCAN with a U was up to 1.5 eV too narrow. We have tested no fluoride, whose gap may be several eV too narrow.", "r²SCAN+U can choose the wrong magnetic order, or give one to a crystal that really has none."], "caution": "Some of these results are doubtful; see the notes after them.", "structure": {"cell": {"a": 5.101, "c": 13.919}, "sites": [["In", "3a", 0, 0, 0], ["Cr", "3b", 0, 0, 0.5], ["F", "18f", 0.0171, 0.3747, 0.2466]], "relaxed_in": "r²SCAN+U (U = 1 eV on Cr)", "starting_structure": "a calculated one, made by putting other elements into a structure from the Materials Project or the Crystallography Open Database and relaxing it with the learned potential PET-OMat", "slab": {"atoms": 48, "thickness_A": 15.3, "surface_cell": {"a": 5.5, "b": 7.5, "gamma": 84.2}}}, "values": {"surface_energy_J_per_m2": 1.0, "ionisation_energy_eV": 9.17, "electron_affinity_eV": 5.64, "ionisation_energy_hse06_eV": 10.39, "electron_affinity_hse06_eV": 5.21, "gap_at_face_eV": 2.66, "filled_surface_states_above_valence_top_eV": 0.75, "empty_surface_states_below_conduction_bottom_eV": 0.11, "tensile_surface_stress_averaged_over_directions_N_per_m": 0.1, "outer_atoms_move_out_from_slab_middle_A": {"F": 0.64}, "moment_within_spheres_of_topmost_atoms_μB": {"Cr": 2.26}, "their_moment_within_spheres_in_the_crystal_μB": {"Cr": 2.42}}, "ground_state": {"method": "r²SCAN+U", "program": "dft", "energy_above_hull_meV_per_atom": 0, "magnetic_order": "ferromagnetic", "kind_of_order_is_decided_in_this_method": false}, "notes_on_the_results": {"notes": ["Relaxing moves F atoms by up to 1.4 Å, so the values are of a face that has rearranged, and may no longer end as it was cut.", "The remaining notes are on the crystal's structure and ground state.", "The magnetic order is undecided, since the lowest states are too close to rank with confidence.", "The gap depends on the order: in r²SCAN+U and on the same k-points, another state, with opposed spins and no net moment, has a gap that is 0.21 eV wider."]}, "run_times": {"this_property": ["The learned potential PET-OMat, first guess at the structure, which DFT may not use (8 atoms): 10 s on 4 vCPUs (AMD EPYC).", "The learned potential PET-OMat, screening and relaxations of candidate slabs, 3 runs (at most 96 atoms): from 84 s (1 face) to 14 min (14 faces) on 16 vCPUs (AMD EPYC), summing to 17 min.", "r²SCAN+U relaxation in a fixed cell, 6 runs (spin-polarised, cell with vacuum): from 25 s (24 atoms, 12 k-points, 5 steps) to 55 s (48 atoms, 12 k-points, 6 steps) on 16 vCPUs (AMD EPYC), summing to 4.0 min.", "r²SCAN+U single point, 9 runs (spin-polarised, cell with vacuum): from 12 s (24 atoms, 9 k-points) to 36 s (48 atoms, 12 k-points) on 16 vCPUs (AMD EPYC), summing to 3.2 min.", "r²SCAN+U single point, 3 runs (8 atoms, spin-polarised): from 14 s (112 k-points) to 17 s (120 k-points) on 4 vCPUs (AMD EPYC), summing to 48 s.", "r²SCAN+U single point with band energies, 3 runs (spin-polarised, cell with vacuum): from 59 s to 75 s (both of those: 48 atoms, 12 k-points, bands at 29 k-points) on 16 vCPUs (AMD EPYC), summing to 3.3 min.", "r²SCAN+U single point with band energies (8 atoms, 4×4×4 k-mesh, bands at 1 k-point, spin-polarised): 9 s on 4 vCPUs (AMD EPYC).", "HSE06 single point (8 atoms, 4×4×4 k-mesh, spin-polarised): 12 s on 16 vCPUs (AMD EPYC).", "HSE06 single point, 3 runs (spin-polarised, cell with vacuum): from 84 s to 1.7 min (both of those: 32 atoms, 6 k-points) on 16 vCPUs (AMD EPYC), summing to 4.7 min.", "Together these used 8.8 vCPU-hours.", "These runs were for 3 cuts of its faces together."]}}